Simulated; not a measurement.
{"title": "Ge₂H₆(g) + H* → GeH₃* + GeH₄(g), at a surface Si atom on H-covered Si(110)", "sort": "exchange with a surface group", "process": "epitaxy on Si from the vapour, or its doping, pretreatment or contamination", "equation": "Ge₂H₆(g) + H* → GeH₃* + GeH₄(g)", "surface": "H-covered Si(110): unreconstructed. Each dangling bond bears H. The site is a surface Si atom. In the equation, * marks a group on the surface.", "molecules": ["digermane"], "series": [{"series": "exchange with a surface group, as the reaction changes (crystal: Si; face: (110); cover of the other sites: H; at a surface Si atom)", "what_changes": "the reaction", "here": "Ge₂H₆(g) + H* → GeH₃* + GeH₄(g)"}, {"series": "exchange with a surface group, as the face changes (reaction: Ge₂H₆(g) + H* → GeH₃* + GeH₄(g); crystal: Si; cover of the other sites: H)", "what_changes": "the face", "here": "(110), at a surface Si atom"}, {"series": "exchange with a surface group, as the crystal changes (reaction: Ge₂H₆(g) + H* → GeH₃* + GeH₄(g); face: (110); cover of the other sites: H)", "what_changes": "the crystal", "here": "Si, at a surface Si atom"}], "method": {"slab": "The slab has 5 atomic layers, and was built at the bulk's r²SCAN+rVV10 lattice constants. Its lowest layer is held, as is the underside's ending of H. The top's reconstruction and cover were chosen, and weren't tested against others. For this record DFT relaxed all but the 24 held atoms of the slab's 84 (Si₆₀H₂₄), in a periodic cell of 11.53 by 10.87 Å at 90° (1.25 nm²) that is 27.5 Å high.", "dft": "Plane-wave PAW DFT in our DFT code, with a cutoff of 510 eV (around which the plane waves fade out), a 2×2 mesh of k-points shifted from Γ by 0.5 and 0.5 of a step, Gaussian smearing of 0.02 eV and a dipole correction. Each gas is one molecule in a box, at the same cutoff. Structures were converged on r²SCAN+rVV10's own forces, to 0.03 eV/Å unless a doubt says otherwise, by our optimiser, in which a learned potential only chooses the next point. Each energy is then a single point with a search for lower electronic states, magnetic ones included. The values in HSE06-D3(BJ), rev-vdW-DF2, RPBE and ωB97M-V are such single points on r²SCAN+rVV10's structures, and not those methods' own minima or saddles. RPBE has no dispersion term, so can put a state that dispersion binds, as it does a large adsorbed molecule, far too high.", "search": "Paths were searched with the potential PET-MAD (PET-MAD-S 1.6, learned from r²SCAN without spin), with D3(BJ) added. From 2 choices of reacting atoms it relaxed 153 poses with the bonds half made, tried to climb from 18 of them to saddles, and drove the bonds from 10 other starts, and found 13 paths, repeats included. The choices were of these sorts: the two bonds swap partners; the molecule's Ge atom gives one of its own H atoms to the leaving group, and takes the surface's. 6 of the lowest paths were then tried in DFT. The record gives one that runs downhill from the gas if there is one, and otherwise the lowest, preferring those without side reactions. Each saddle has a negative curvature in DFT, and was followed down on both sides. A lower path, or another reaction altogether, may exist. Any barrier between the gas and the path's start wasn't searched for in DFT.", "clusters": "A value “on a cluster” is the slab's in ωB97M-V, plus the named method's less ωB97M-V's on H16Ge2Si4, which is cut from each structure around the reacting atoms, with H on its 7 cut bonds. A gas is its own cluster. Those runs are our DFT code's, all-electron and scalar-relativistic, with the functionals in x2c-TZVPPall with added diffuse functions, and with no counterpoise correction. CCSD(T) is on restricted Hartree–Fock orbitals, with a frozen core and frozen natural orbitals, in x2c-TZVPPall, and MP2 adds the step to x2c-QZVPPall with diffuse functions, without extrapolating. Whatever the cluster leaves out, such as most of a molecule's binding by dispersion, stays the hybrid's. As a test of the cut, the change from r²SCAN+rVV10 to ωB97M-V in the barrier differs by 0.00 eV between cluster and slab, or 0% of that value.", "zero_point_terms": "They are harmonic, from the vibrations of 15 atoms at and around the reacting bonds, with all the others held. Each is for r²SCAN+rVV10's own states, and needn't suit a method whose value is between others.", "warnings": "The optimiser's points go through the program's interface for dynamics, which can warn of a trajectory's energy whenever the search jumps to an unrelated structure. A real change of electronic state at a given structure shows against its single point, and is then listed as a doubt."}, "known_errors": ["This sort of step hasn't been checked against measurements. Where 17 of our saddles' energies from the gas were set against experiments, mostly for small molecules on silicon and metals, r²SCAN+rVV10 was off by 0.38 eV on average (70% of their mean size), and too low in 16. On the same structures the error was 0.30 eV (55%) in rev-vdW-DF2, 0.28 eV (51%) in RPBE.", "In 94 random steps of this kind, a second search with two to four times the tries found a path more than 0.1 eV lower, or one with no barrier, in 6, where barriers averaged 1.0 eV. Six slower ones hadn't ended, and neither search can find a mechanism that wasn't among its routes.", "On our structures, mostly of non-metals, VASP's single points repeated 133 of r²SCAN+rVV10's barriers to 0.008 eV on average (1% of their mean size), and 159 reaction energies to 0.012 eV (1%). A finer k-mesh moved such values by under 0.01 eV on average (under 1%), and by 0.17 eV at most.", "Energies are electronic ones, extrapolated to no smearing, with no zero-point, thermal or entropy terms and no spin–orbit coupling. They hold for this slab and coverage, and the slab's size wasn't varied for this case."], "doubts": ["Some of these results are doubtful; see the notes after them."], "reacting_bonds": {"site_and_mechanism": "the molecule's Ge atom gives one of its own H atoms to the leaving group, and takes the surface's", "bonds_to_form": ["Ge85–Si5", "Ge85–H83", "H90–Ge86"], "bonds_to_break": ["Ge85–Ge86", "Ge85–H90", "Si5–H83"]}, "outcome": "Two saddles were found on the path.", "values": [{"quantity": "barrier", "definition": "The energy of saddle 1 less that of the path's start. It's the path's largest rise from a minimum to a later saddle. In RPBE, another of the path's saddles or minima gives a larger value, which is the one given.", "eV": {"r²SCAN+rVV10": 1.5, "CCSD(T) on a cluster": 1.66, "HSE06-D3(BJ)": 1.56, "rev-vdW-DF2": 1.35, "RPBE": 1.55, "ωB97M-V": 1.65}, "agreement": "The slab's 4 methods with dispersion span 0.30 eV, or 20% of r²SCAN+rVV10's value.", "zero_point_term_to_add_eV": {"r²SCAN+rVV10": -0.08}}, {"quantity": "saddle's energy from the gas", "definition": "The energy of saddle 1 less that of the reactants apart. It's negative where the saddle lies below the gas's level. In RPBE, another of the path's saddles or minima gives a larger value, which is the one given.", "eV": {"r²SCAN+rVV10": 1.27, "CCSD(T) on a cluster": 1.36, "HSE06-D3(BJ)": 1.2, "rev-vdW-DF2": 1.11, "RPBE": 1.71, "ωB97M-V": 1.35}, "agreement": "The slab's 4 methods with dispersion agree on the sign, and span 0.24 eV, or 19% of r²SCAN+rVV10's value. RPBE, without dispersion, has the same sign as r²SCAN+rVV10.", "zero_point_term_to_add_eV": {"r²SCAN+rVV10": -0.07}}, {"quantity": "reverse barrier", "definition": "The energy of saddle 1 less that of the path's end. It's the largest such rise on the way back from the path's end. In RPBE, another of the path's saddles or minima gives a larger value, which is the one given.", "eV": {"r²SCAN+rVV10": 1.49, "CCSD(T) on a cluster": 1.67, "HSE06-D3(BJ)": 1.63, "rev-vdW-DF2": 1.34, "RPBE": 1.39, "ωB97M-V": 1.65}, "agreement": "The slab's 4 methods with dispersion span 0.31 eV, or 21% of r²SCAN+rVV10's value.", "zero_point_term_to_add_eV": {"r²SCAN+rVV10": -0.07}}, {"quantity": "largest rise", "definition": "Each method's own largest rise from one state to a later one, between the reactants and the products, among the states that it calculated. In r²SCAN+rVV10 it's from the path's start to saddle 1.", "eV": {"r²SCAN+rVV10": 1.5, "CCSD(T) on a cluster": 1.66, "HSE06-D3(BJ)": 1.56, "rev-vdW-DF2": 1.35, "RPBE": 1.71, "ωB97M-V": 1.65}, "agreement": "The slab's 4 methods with dispersion span 0.30 eV, or 20% of r²SCAN+rVV10's value.", "zero_point_term_to_add_eV": {"r²SCAN+rVV10": -0.08}}, {"quantity": "adsorption energy", "definition": "The energy of the path's start less that of the reactants apart. It's negative where the gas binds, before it reacts. Only places near the reacting sites were searched.", "eV": {"r²SCAN+rVV10": -0.23, "CCSD(T) on a cluster": -0.3, "HSE06-D3(BJ)": -0.36, "rev-vdW-DF2": -0.24, "RPBE": 0.16, "ωB97M-V": -0.3}, "agreement": "The slab's 4 methods with dispersion agree on the sign, and span 0.13 eV, or 57% of r²SCAN+rVV10's value. RPBE, without dispersion, has the opposite sign to r²SCAN+rVV10.", "zero_point_term_to_add_eV": {"r²SCAN+rVV10": 0.02}}, {"quantity": "reaction energy", "definition": "The energy of the products apart less that of the reactants apart. It's negative where the step releases energy. The surface after was relaxed from this path's end, and may not be in its lowest form.", "eV": {"r²SCAN+rVV10": -0.06, "CCSD(T) on a cluster": -0.1, "HSE06-D3(BJ)": -0.18, "rev-vdW-DF2": -0.07, "RPBE": 0.22, "ωB97M-V": -0.09}, "agreement": "The slab's 4 methods with dispersion agree on the sign, and span 0.12 eV. RPBE, without dispersion, has the opposite sign to r²SCAN+rVV10.", "zero_point_term_to_add_eV": {"r²SCAN+rVV10": -0.02}}, {"quantity": "reaction energy before anything leaves", "definition": "The energy of the path's end less that of the reactants apart.", "eV": {"r²SCAN+rVV10": -0.22, "CCSD(T) on a cluster": -0.31, "HSE06-D3(BJ)": -0.43, "rev-vdW-DF2": -0.24, "RPBE": 0.32, "ωB97M-V": -0.3}, "agreement": "The slab's 4 methods with dispersion agree on the sign, and span 0.21 eV, or 95% of r²SCAN+rVV10's value. RPBE, without dispersion, has the opposite sign to r²SCAN+rVV10.", "zero_point_term_to_add_eV": {"r²SCAN+rVV10": 0.01}}, {"quantity": "desorption energy of what leaves", "definition": "The energy of the products apart less that of the path's end. It includes the surface's relaxation afterwards, and no barrier to it was searched for.", "eV": {"r²SCAN+rVV10": 0.16, "CCSD(T) on a cluster": 0.2, "HSE06-D3(BJ)": 0.24, "rev-vdW-DF2": 0.17, "RPBE": -0.1, "ωB97M-V": 0.21}, "agreement": "The slab's 4 methods with dispersion agree on the sign, and span 0.08 eV, or 50% of r²SCAN+rVV10's value. RPBE, without dispersion, has the opposite sign to r²SCAN+rVV10.", "zero_point_term_to_add_eV": {"r²SCAN+rVV10": -0.02}}], "rate_constants": {"about": "log₁₀ of rates in s⁻¹ over one saddle at one site, by harmonic transition-state theory. Each takes its method's energies, and r²SCAN+rVV10's quantum vibrations of the atoms that the zero-point terms cover, with those under 50 cm⁻¹ raised to that. The spread is that of the methods with dispersion. It isn't the whole error, since tunnelling, other paths, anharmonic motion and the other atoms' entropy are left out. None is given where a barrier is too low for the theory, or from a molecule that the method binds by under 3kT. They haven't been checked against measurements, and aren't rates of growth or etching.", "tables": [{"of": "From the gas over saddle 1. It's for a free site and an ideal gas at 1 Torr, and holds while adsorbed molecules mostly desorb again. None is given where they would mostly fill the site. In RPBE another saddle or minimum gives a larger rise, so there the step is probably slower.", "rates": [{"celsius": 400, "log10_per_second": {"r²SCAN+rVV10": -6.5, "CCSD(T) on a cluster": -7.2, "HSE06-D3(BJ)": -6.0, "rev-vdW-DF2": -5.3, "RPBE": -8.7, "ωB97M-V": -7.1}, "spread_in_decades": 1.9}, {"celsius": 600, "log10_per_second": {"r²SCAN+rVV10": -4.2, "CCSD(T) on a cluster": -4.7, "HSE06-D3(BJ)": -3.8, "rev-vdW-DF2": -3.2, "RPBE": -5.8, "ωB97M-V": -4.6}, "spread_in_decades": 1.5}, {"celsius": 800, "log10_per_second": {"r²SCAN+rVV10": -2.7, "CCSD(T) on a cluster": -3.1, "HSE06-D3(BJ)": -2.4, "rev-vdW-DF2": -1.9, "RPBE": -4.0, "ωB97M-V": -3.1}, "spread_in_decades": 1.2}, {"celsius": 1000, "log10_per_second": {"r²SCAN+rVV10": -1.6, "CCSD(T) on a cluster": -2.0, "HSE06-D3(BJ)": -1.3, "rev-vdW-DF2": -1.0, "RPBE": -2.7, "ωB97M-V": -1.9}, "spread_in_decades": 1.0}]}, {"of": "From the path's start over saddle 1. The molecule can desorb instead, so this doesn't rank gases by how readily they react. In RPBE another saddle or minimum gives a larger rise, so there the step is probably slower.", "rates": [{"celsius": 400, "log10_per_second": {"r²SCAN+rVV10": 2.3, "CCSD(T) on a cluster": 1.1, "HSE06-D3(BJ)": 1.9, "rev-vdW-DF2": 3.5, "RPBE": null, "ωB97M-V": 1.2}, "spread_in_decades": 2.4}, {"celsius": 600, "log10_per_second": {"r²SCAN+rVV10": null, "CCSD(T) on a cluster": 3.9, "HSE06-D3(BJ)": 4.5, "rev-vdW-DF2": null, "RPBE": null, "ωB97M-V": 4.0}}, {"celsius": 800, "log10_per_second": {"r²SCAN+rVV10": null, "CCSD(T) on a cluster": 5.7, "HSE06-D3(BJ)": 6.2, "rev-vdW-DF2": null, "RPBE": null, "ωB97M-V": 5.7}}, {"celsius": 1000, "log10_per_second": {"r²SCAN+rVV10": null, "CCSD(T) on a cluster": null, "HSE06-D3(BJ)": 7.3, "rev-vdW-DF2": null, "RPBE": null, "ωB97M-V": null}}]}, {"of": "Backwards from the path's end over saddle 1. The molecule can desorb instead, so this doesn't rank gases by how readily they react. In RPBE another saddle or minimum gives a larger rise, so there the step is probably slower.", "rates": [{"celsius": 400, "log10_per_second": {"r²SCAN+rVV10": null, "CCSD(T) on a cluster": 0.2, "HSE06-D3(BJ)": 0.5, "rev-vdW-DF2": null, "RPBE": null, "ωB97M-V": 0.3}}]}]}, "notes": ["Where two minima follow each other on the path, the saddle between them wasn't located. They can differ in conformation or in bonding."], "states": {"about": "All of these are r²SCAN+rVV10's, unless a key names another method. An atom's number is its place in the cell, and a bonded neighbour is any atom within about 1.3 times the sum of the covalent radii, which at a saddle can be a mere contact. Energies count from the surface before the step, with any arriving gas far away. An imaginary wavenumber is from DFT's curvature along a direction that the optimiser's model gave, so its size is a lower limit. Stiff vibrations are the harmonic ones above 1300 cm⁻¹, of the atoms around the reacting bonds alone. Bader's charges are left out where their basins were doubtful, and on a slab with covalent bonds between like atoms, where their signs can mislead. Löwdin's are on another scale, and are too positive by the electrons that their orbitals miss, as their mean shows. A slab's gap and edges are those of the whole thin slab at its k-points, surface states and underside included, so they aren't the material's own. Those points omit Γ, so they can overstate even the slab's gap, and serve only to compare states. Where a molecule has no bound empty level, its LUMO is a state of its box. The dipole is the whole cell's, and is positive where its positive end is on top.", "in_order": [{"state": "the surface before the step", "is": "a minimum", "lengths_Å": {"Si5–H83": 1.5}, "stiff_vibrations_per_cm": [2146, 2147, 2152], "bonded_neighbours_Å": {"Si5": "H83 1.50, Si2 2.34, Si3 2.34, Si17 2.35", "H83": "Si5 1.50"}, "loewdin_charges_e": {"Si5": 0.14, "H83": -0.05, "mean of all atoms": 0.04}, "gap_eV": {"r²SCAN+rVV10": 2.07, "HSE06-D3(BJ)": 2.5}, "band_edges_from_the_vacuum_eV": {"r²SCAN+rVV10": {"highest_filled": -5.29, "lowest_empty": -3.23}, "HSE06-D3(BJ)": {"highest_filled": -5.52, "lowest_empty": -3.02}}, "dipole_e_Å": 0.0}, {"state": "the arriving gas", "is": "a molecule of Ge₂H₆", "lengths_Å": {"H90–Ge86": 3.26, "Ge85–Ge86": 2.4, "Ge85–H90": 1.52}, "stiff_vibrations_per_cm": [2136, 2141, 2145, 2146, 2155, 2156], "bonded_neighbours_Å": {"Ge85": "H92 1.52, H91 1.52, H90 1.52, Ge86 2.40", "Ge86": "H88 1.52, H89 1.52, H87 1.52, Ge85 2.40", "H90": "Ge85 1.52"}, "loewdin_charges_e": {"Ge85": 0.28, "Ge86": 0.28, "H90": -0.04, "mean of all atoms": 0.04}, "homo_lumo_gap_eV": {"r²SCAN+rVV10": 6.99, "HSE06-D3(BJ)": 7.16}}, {"state": "the path's start", "is": "a minimum", "energy_eV": -0.23, "lengths_Å": {"Ge85–Si5": 4.33, "Ge85–H83": 3.37, "H90–Ge86": 3.25, "Ge85–Ge86": 2.4, "Ge85–H90": 1.52, "Si5–H83": 1.49}, "bonded_neighbours_Å": {"Si5": "H83 1.49, Si3 2.34, Si2 2.35, Si17 2.35", "H83": "Si5 1.49", "Ge85": "H92 1.52, H90 1.52, H91 1.52, Ge86 2.40", "Ge86": "H87 1.52, H88 1.52, H89 1.52, Ge85 2.40", "H90": "Ge85 1.52"}, "loewdin_charges_e": {"Si5": 0.14, "H83": -0.05, "Ge85": 0.26, "Ge86": 0.27, "H90": -0.03, "mean of all atoms": 0.04}, "gap_eV": {"r²SCAN+rVV10": 2.06, "HSE06-D3(BJ)": 2.5}, "dipole_e_Å": 0.01}, {"state": "saddle 1", "is": "a saddle", "energy_eV": 1.27, "lengths_Å": {"Ge85–Si5": 4.17, "Ge85–H83": 3.05, "H90–Ge86": 2.23, "Ge85–Ge86": 2.65, "Ge85–H90": 1.57, "Si5–H83": 1.5}, "angles_deg": {"Ge86–Ge85–Si5": 104, "H90–Ge85–Si5": 161, "H83–Si5–Ge85": 34, "Ge86–Ge85–H83": 117, "H90–Ge85–H83": 170, "Si5–H83–Ge85": 130, "Ge85–Ge86–H90": 36, "Ge85–H90–Ge86": 87}, "imaginary_wavenumber_per_cm": 221, "bonded_neighbours_Å": {"Si5": "H83 1.50, Si3 2.34, Si2 2.34, Si17 2.35", "H83": "Si5 1.50", "Ge85": "H92 1.56, H91 1.56, H90 1.57, Ge86 2.65", "Ge86": "H89 1.53, H88 1.53, H87 1.53, Ge85 2.65", "H90": "Ge85 1.57"}, "loewdin_charges_e": {"Si5": 0.14, "H83": -0.06, "Ge85": 0.05, "Ge86": 0.46, "H90": -0.01, "mean of all atoms": 0.04}, "gap_eV": {"r²SCAN+rVV10": 2.06, "HSE06-D3(BJ)": 2.5}, "dipole_e_Å": 0.01}, {"state": "intermediate 1", "is": "a minimum", "energy_eV": 1.04, "lengths_Å": {"Ge85–Si5": 2.92, "Ge85–H83": 1.76, "H90–Ge86": 1.53, "Ge85–Ge86": 3.67, "Ge85–H90": 2.69, "Si5–H83": 1.61}}, {"state": "intermediate 2", "is": "a minimum", "energy_eV": 1.05, "lengths_Å": {"Ge85–Si5": 2.87, "Ge85–H83": 1.72, "H90–Ge86": 1.52, "Ge85–Ge86": 4.52, "Ge85–H90": 3.48, "Si5–H83": 1.63}}, {"state": "saddle 2", "is": "a saddle", "energy_eV": 1.24, "lengths_Å": {"Ge85–Si5": 2.66, "Ge85–H83": 1.55, "H90–Ge86": 1.52, "Ge85–Ge86": 4.59, "Ge85–H90": 3.62, "Si5–H83": 2.21}, "angles_deg": {"Ge86–Ge85–Si5": 94, "H90–Ge85–Si5": 99, "H83–Si5–Ge85": 36, "Ge86–Ge85–H83": 150, "H90–Ge85–H83": 154, "Si5–H83–Ge85": 88, "Ge85–Ge86–H90": 43, "Ge85–H90–Ge86": 121}, "imaginary_wavenumber_per_cm": 579, "bonded_neighbours_Å": {"Si5": "Si2 2.33, Si3 2.34, Si17 2.36, Ge85 2.66", "H83": "Ge85 1.55", "Ge85": "H92 1.54, H91 1.54, H83 1.55, Si5 2.66", "Ge86": "H87 1.52, H89 1.52, H88 1.52, H90 1.52", "H90": "Ge86 1.52"}, "loewdin_charges_e": {"Si5": 0.16, "H83": -0.01, "Ge85": 0.07, "Ge86": 0.37, "H90": -0.05, "mean of all atoms": 0.04}, "gap_eV": {"r²SCAN+rVV10": 2.02, "HSE06-D3(BJ)": 2.45}, "dipole_e_Å": 0.0}, {"state": "the path's end", "is": "a minimum", "energy_eV": -0.22, "lengths_Å": {"Ge85–Si5": 2.39, "Ge85–H83": 1.52, "H90–Ge86": 1.52, "Ge85–Ge86": 4.66, "Ge85–H90": 3.76, "Si5–H83": 3.35}, "bonded_neighbours_Å": {"Si5": "Si2 2.34, Si3 2.34, Si17 2.36, Ge85 2.39", "H83": "Ge85 1.52", "Ge85": "H83 1.52, H92 1.53, H91 1.53, Si5 2.39", "Ge86": "H87 1.52, H88 1.52, H90 1.52, H89 1.52", "H90": "Ge86 1.52"}, "loewdin_charges_e": {"Si5": 0.03, "H83": -0.04, "Ge85": 0.24, "Ge86": 0.37, "H90": -0.04, "mean of all atoms": 0.04}, "gap_eV": {"r²SCAN+rVV10": 2.05, "HSE06-D3(BJ)": 2.49}, "dipole_e_Å": -0.01}, {"state": "the surface after the step", "is": "a minimum", "lengths_Å": {"Ge85–Si5": 2.39, "Ge85–H83": 1.52, "Si5–H83": 3.36}, "stiff_vibrations_per_cm": [2110, 2125, 2142, 2148, 2156], "bonded_neighbours_Å": {"Si5": "Si2 2.34, Si3 2.35, Si17 2.36, Ge85 2.39", "H83": "Ge85 1.52", "Ge85": "H83 1.52, H92 1.53, H91 1.53, Si5 2.39"}, "loewdin_charges_e": {"Si5": 0.03, "H83": -0.04, "Ge85": 0.24, "mean of all atoms": 0.04}, "gap_eV": {"r²SCAN+rVV10": 2.05, "HSE06-D3(BJ)": 2.49}, "band_edges_from_the_vacuum_eV": {"r²SCAN+rVV10": {"highest_filled": -5.31, "lowest_empty": -3.26}, "HSE06-D3(BJ)": {"highest_filled": -5.55, "lowest_empty": -3.06}}, "dipole_e_Å": -0.02}, {"state": "the leaving gas", "is": "a molecule of GeH₄", "lengths_Å": {"H90–Ge86": 1.52}, "stiff_vibrations_per_cm": [2164, 2175, 2176, 2176], "bonded_neighbours_Å": {"Ge86": "H87 1.52, H89 1.52, H88 1.52, H90 1.52", "H90": "Ge86 1.52"}, "loewdin_charges_e": {"Ge86": 0.39, "H90": -0.04, "mean of all atoms": 0.04}, "homo_lumo_gap_eV": {"r²SCAN+rVV10": 8.5, "HSE06-D3(BJ)": 8.66}}]}, "structures": {"about": "Positions in Å of the reacting groups and the atoms that hold them, with the vacuum along +z. The slab is periodic in its plane, so two bonded atoms may be printed a cell apart. The minima and saddles are r²SCAN+rVV10's.", "the path's start": "Si2 3.85 1.37 14.88; Si3 7.69 1.37 14.88; Si5 5.77 2.72 14.87; Si17 5.77 4.08 12.96; H83 5.79 3.61 16.07; Ge85 4.14 2.77 18.88; Ge86 2.09 1.55 19.03; H87 1.82 0.77 17.74; H88 2.15 0.55 20.18; H89 0.92 2.50 19.27; H90 4.53 3.30 20.26; H91 5.27 1.88 18.37; H92 4.00 3.96 17.94", "saddle 1": "Si2 3.85 1.37 14.88; Si3 7.69 1.37 14.88; Si5 5.77 2.71 14.87; Si17 5.77 4.08 12.96; H83 5.79 3.60 16.07; Ge85 4.64 3.16 18.86; Ge86 2.32 1.89 19.01; H87 2.01 1.28 17.65; H88 2.40 0.78 20.06; H89 1.22 2.88 19.39; H90 3.82 3.05 20.19; H91 4.72 1.65 18.46; H92 3.54 3.68 17.90", "saddle 2": "Si2 3.83 1.34 14.86; Si3 7.68 1.35 14.86; Si5 5.75 2.67 14.93; Si17 5.76 4.07 13.03; H83 6.50 4.32 16.20; Ge85 5.68 3.71 17.37; Ge86 2.43 0.85 18.89; H87 2.15 -0.49 18.25; H88 1.76 0.92 20.25; H89 1.89 1.96 18.00; H90 3.93 1.03 19.05; H91 6.12 2.24 17.49; H92 4.20 3.73 16.93", "the path's end": "Si2 3.84 1.35 14.85; Si3 7.68 1.36 14.87; Si5 5.75 2.70 14.91; Si17 5.76 4.09 13.01; H83 6.15 5.05 17.27; Ge85 5.61 3.64 17.11; Ge86 2.47 0.69 18.89; H87 2.11 -0.66 18.28; H88 1.86 0.80 20.28; H89 1.93 1.80 18.00; H90 3.99 0.82 18.98; H91 6.39 2.71 18.03; H92 4.15 3.63 17.56"}, "notes_on_the_results": {"doubts": ["Another proposed path, which might be lower, came to nothing in DFT. The path has a hump, at which no saddle was found."]}, "run_times": ["relaxations with the learned potential PET-MAD and D3(BJ) (84 atoms): 15 s on 8 vCPUs (Intel Xeon).", "search for the step's paths with the learned potential PET-MAD and D3(BJ) (92 atoms): 3,190 s on 16 vCPUs (Intel Xeon).", "r²SCAN+rVV10 relaxation in our DFT code, with the learned potential PET-MAD choosing the steps, 5 runs (84 to 92 atoms): 30 to 66 s each on 16 vCPUs (AMD EPYC, Intel Xeon).", "r²SCAN+rVV10 single point in our DFT code, with a search for lower electronic states, 11 runs (84 to 92 atoms): 48 to 101 s each on 16 vCPUs (AMD EPYC, Intel Xeon).", "r²SCAN+rVV10 relaxation of a molecule in our DFT code, with the learned potential PET-MAD choosing the steps, 2 runs (5 to 8 atoms): 21 to 30 s each on 8 vCPUs (AMD EPYC).", "r²SCAN+rVV10 single point of a molecule in our DFT code, with a search for lower electronic states, 2 runs (5 to 8 atoms): 20 to 28 s each on 8 vCPUs (AMD EPYC).", "r²SCAN+rVV10 search for saddles and their ends in our DFT code, with the learned potential PET-MAD choosing the steps (92 atoms): 3,106 s on 16 vCPUs (AMD EPYC).", "rev-vdW-DF2 single point of a molecule in our DFT code, with a search for lower electronic states, 2 runs (5 to 8 atoms): 14 to 26 s each on 8 vCPUs (AMD EPYC).", "RPBE single point of a molecule in our DFT code, with a search for lower electronic states, 2 runs (5 to 8 atoms): 6 to 10 s each on 8 vCPUs (AMD EPYC).", "HSE06-D3(BJ) single point of a molecule in our DFT code, with a search for lower electronic states, 2 runs (5 to 8 atoms): 18 to 21 s each on 8 vCPUs (AMD EPYC).", "ωB97M-V single point of a molecule in our DFT code, with a search for lower electronic states, 2 runs (5 to 8 atoms): 39 to 70 s each on 8 vCPUs (AMD EPYC).", "rev-vdW-DF2 single point in our DFT code, with a search for lower electronic states (84 atoms): 33 s on 16 vCPUs (AMD EPYC).", "RPBE single point in our DFT code, with a search for lower electronic states (84 atoms): 25 s on 16 vCPUs (AMD EPYC).", "HSE06-D3(BJ) single point in our DFT code, with a search for lower electronic states (84 atoms): 15 s on one H200.", "ωB97M-V single point in our DFT code, with a search for lower electronic states (84 atoms): 38 s on one H200.", "rev-vdW-DF2 single points on 5 structures in our DFT code, with a search for lower electronic states (92 atoms): 373 s on 16 vCPUs (AMD EPYC).", "RPBE single points on 5 structures in our DFT code, with a search for lower electronic states (92 atoms): 208 s on 16 vCPUs (AMD EPYC).", "HSE06-D3(BJ) single points on 5 structures in our DFT code, with a search for lower electronic states (92 atoms): 76 s on one H200.", "ωB97M-V single points on 5 structures in our DFT code, with a search for lower electronic states (92 atoms): 209 s on one H200.", "r²SCAN+rVV10 force constants by finite differences in our DFT code, 6 runs (84 to 92 atoms): 230 to 798 s each on 16 vCPUs (AMD EPYC).", "r²SCAN+rVV10 force constants by finite differences in our DFT code, 2 runs (5 to 8 atoms): 106 to 116 s each on 8 vCPUs (AMD EPYC).", "single points of a molecule or a capped cluster in HSE06-D3(BJ), ωB97M-V, r²SCAN+rVV10, in a triple-zeta basis, in our DFT code, 8 runs (5 to 22 atoms): 5 to 24 s each on 8 vCPUs (AMD EPYC, Intel Xeon).", "CCSD(T) of a molecule or a capped cluster in a triple-zeta basis, with MP2 in a quadruple-zeta one, in our DFT code, 3 runs (5 to 14 atoms): 6 to 33 s each on 8 vCPUs (AMD EPYC).", "CCSD(T) of a molecule or a capped cluster in a triple-zeta basis, with MP2 in a quadruple-zeta one, in our DFT code, 5 runs (17 to 22 atoms): 36 to 188 s each on 16 vCPUs (AMD EPYC)."]}